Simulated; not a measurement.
{"formula": "Ag5Ge", "space_group": "Cmmm", "property": "Bader charges", "method": {"name": "r²SCAN, with Bader's analysis of the density", "program": "our DFT code", "known_error": "In our tests on over 100 crystals, our DFT code's and VASP's mean charges of an element differed by 0.01 e in the median, and by about 0.3 e at most, in perchlorates, where our DFT code's match a calculation with all the electrons."}, "notes": ["A Bader charge is not an oxidation state: in a salt it's usually smaller, and in an alloy it also counts how the atoms share the space.", "Our own script averages the atoms' charges, and gives any maximum of the density on a bond between two like atoms of a non-metal or metalloid to those atoms.", "Electrons between the atoms, as in an electride, count as an atom's unless the density has a maximum there."], "values": {"mean_charges_e": {"Ag": 0.0, "Ge": 0.0}, "mean_basin_volumes_Å3": {"Ag": 17.2, "Ge": 17.8}}, "structure": {"cell": {"a": 4.155, "b": 12.109, "c": 4.13}, "sites": [["Ag", "2a", 0, 0, 0], ["Ag", "4i", 0, 0.3329, 0], ["Ag", "4j", 0, 0.165, 0.5], ["Ge", "2c", 0.5, 0, 0.5]], "relaxed_in": "r²SCAN", "starting_structure": "a calculated one from the Alexandria database"}, "ground_state": {"method": "r²SCAN", "program": "our DFT code", "energy_above_hull_meV_per_atom": 100, "magnetic_order": "none"}, "run_times": {"this_property": ["Our DFT code, r²SCAN single point with Bader charges (6 atoms, 768 k-points): 21 s on 4 vCPUs (AMD EPYC)."]}}